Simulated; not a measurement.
{"formula": "Th2AsI2", "space_group": "P-3m1", "property": "optical response and colour of a metal", "method": {"name": "r²SCAN+rVV10", "program": "dft", "known_error": "In our tests on 21 metals, its reflectance near 633 nm missed the measured one by 4 percentage points in the median, but by 19 to 28 in copper, TiN and AuAl₂, and in an earlier test by 38 in VN."}, "notes": ["The spectrum is that of independent particles, without local fields or spin–orbit coupling. The free electrons' damping isn't calculated, but taken as 0.1 eV. The transitions between bands are smeared by 0.1 eV, and their lifetimes, which would smooth peaks and dips, are left out.", "A reflectance is a flat surface's at normal incidence, and the colour is that of its mirror reflection in daylight. They and ε are means over polarisations. The film is free-standing and has that mean ε, and the sunlight is AM1.5G. The sphere is far smaller than the wavelength, and a value for a range is a mean over photon energy. The dip is the lowest clear local minimum from 390 to 750 nm, and its place is only rough.", "Local fields would change ε most for light polarised perpendicular to its layers.", "The lowest plasmon is taken as the first energy at which ε₁ rises through zero with an ε₂ under 2, or under 5 if that zero is sharp. The strongest peak of energy loss can lie far higher. Over 8 eV ε₁ often grazes zero, so the plasmon can be many eV wide, and another zero could have counted. Its energy hasn't been tested against measurement."], "structure": {"cell": {"a": 4.231, "c": 10.95}, "sites": [["Th", "2d", "1/3", "2/3", 0.1443], ["As", "1a", 0, 0, 0], ["I", "2d", "1/3", "2/3", 0.6564]], "relaxed_in": "r²SCAN+rVV10", "starting_structure": "a calculated one from the Open Quantum Materials Database"}, "values": {"unscreened_plasma_energy_of_free_electrons_eV": 3.1, "least_unscreened_plasma_energy_over_polarisations_eV": 0.39, "polarisation_of_plasmon_and_onset": "across c", "lowest_plasmon_eV": 15.97, "interband_onset_eV": null, "reflectance_percent": {"450 nm": 14, "550 nm": 29, "633 nm": 32, "650 nm": 33}, "permittivity_at_633_nm": {"ε1": 2.0, "ε2": 8.7}, "dip_in_reflectance": {"wavelength_nm": 480, "reflectance_percent": 12}, "interband_ε2": {"0.5 eV": 18, "0.75 eV": 6.5, "1 eV": 4.7, "1.25 eV": 6.9, "1.5 eV": 9.4, "2 eV": 8.5, "3 eV": 2.2, "5 eV": 11}, "colour_CIELAB": {"L*": 60, "a*": -1, "b*": 25, "C*": 25}, "sunlight_absorbed_by_an_opaque_piece_percent": 59, "daylight_through_a_10_nm_film_percent": 60, "width_of_hyperbolic_range_eV": 0.94, "absorption_of_a_small_sphere_in_water_um2_per_um3": {"400 to 700 nm": 18, "700 to 1350 nm": 16}, "mean_interband_ε2_from_800_to_2500_nm": 7.7}, "ground_state": {"method": "r²SCAN+rVV10", "program": "dft", "energy_above_hull_meV_per_atom": 0, "magnetic_order": "none"}, "notes_on_the_results": {"notes": ["The free electrons' plasma energy is 3.10 eV (3.8 across c and 0.4 along c). The plasmon is given for light polarised across c, where the crystal conducts best. That polarisation's ε₁ first rises through zero at 1.85 eV, but with an ε₂ of 3.7 that is too damped to count as a plasmon. With such a loss a zero counts only if its width is under a fifth of its energy, and this one's width is 1.24 eV. The lowest zero that is sharp, or has little loss, is the plasmon at 15.97 eV. By axis, the lowest plasmons are: none under 8 eV (a zero at 1.85 eV is too damped) across c and 2.51 eV along c.", "Up to 8 eV, the mean ε₂ of the transitions between bands has local peaks of 10 at 1.4 eV, 11 at 5.0 eV and 10 at 7.2 eV. For light polarised across c, the ε₂ of the transitions between bands is already over 1 at 0.3 eV, the lowest energy that is looked at, so no onset is given. A clear window, in which it stays under 1 just above the plasmon, is looked for only where the plasmon lies under 5 eV.", "At 633 nm, by axis, ε is 0.54 + 3.6i across c and 5.0 + 19i along c. Depending on the polarisation, it reflects 23% across c and 49% along c, a contrast of 26 points.", "Between 0.5 and 5 eV, a small sphere of it in water absorbs with its most prominent peak at 2.41 eV, where its cross-section for each volume is 34 μm² per μm³ and ε is −2.6 + 3.2i for the polarisation that absorbs most. The sphere's plasmon needs ε₁ near −3.5 and a small ε₂.", "From 0.3 eV, the lowest energy that is looked at, to 1.24 eV the crystal is hyperbolic: ε₁ is negative for one polarisation and positive for another, and in both larger in size than ε₂. The loss matters least at 0.68 eV, where ε is −34 + 16i across c and 16 + 0.49i along c. Its upper end is set by the negative ε₁, and just beyond it ε is −5.3 + 5.5i across c."]}, "run_times": {"this_property": ["r²SCAN+rVV10 single point with independent-particle optics (5 atoms, 400 k-points, 107 bands, k·p interpolation between the k-points): 27 s on 4 vCPUs (AMD EPYC)."]}}